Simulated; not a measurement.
{"formula": "Y3Pt4Ge13", "space_group": "R3c", "property": "relaxed structure and formation energy", "method": {"name": "r²SCAN", "program": "dft", "known_error": "On alloys and other crystals with few anions or none in our tests, it missed measured formation enthalpies by 0.05 eV per atom and volumes by 1.5% on average. Its competing phases and elements may have used any of our builds. Put on one zero, their energies agreed within 0.13 meV per atom in nine of ten, but about one magnetic run in fifty ended in another state."}, "notes": ["A learned potential took the relaxation's first steps, and DFT finished it. No distortion of lower symmetry was looked for, except any that an order of spins or orbitals brings, so the crystal may be unstable against one.", "The values with spin–orbit coupling rest on a further run, with no atom moved. All the others leave it out.", "The hull is built from a list of measured and predicted phases of these elements, in the same method. Most of those were relaxed by a learned potential and then loosely by DFT, which in a few left the potential's cell as it was.", "In our tests the cohesive energies of 22 transition metals missed by 0.4 eV per atom on average, and a compound carries its elements' errors in proportion.", "The states at the Fermi level are averaged over about 0.1 eV.", "A label such as Pt1 counts that element's sites, in the structure's order.", "The formation energy is relative to hcp Y (ferromagnetic in r²SCAN, unlike the real metal; the moments lower that metal by about 40 meV per Y atom), fcc Pt and diamond Ge."], "caution": "Some of these results are doubtful; see the notes after them.", "values": {"formation_energy_eV_per_atom": -0.518, "energy_above_hull_meV_per_atom": 95, "cohesive_energy_eV_per_atom": 4.79, "band_gap_eV": 0.0, "states_at_fermi_level_per_eV_per_atom": 0.27, "unenhanced_sommerfeld_coefficient_mJ_per_K2_per_mol_of_atoms": 0.64, "density_g_per_cm3": 8.93, "volume_Å3_per_atom": 18.51, "magnetic_order": "none", "formation_energy_with_spin_orbit_eV_per_atom": -0.512, "band_gap_with_spin_orbit_eV": 0.0, "states_at_fermi_level_with_spin_orbit_per_eV_per_atom": 0.27, "dimensions_of_bonding": 3, "is_polar": true, "nearest_neighbours_Å": {"Ge–Ge": 2.51, "Pt–Ge": 2.53, "Y–Ge": 3.02}, "neighbours": {"Y": "12 Ge at 3.02 to 3.56 Å and 4 Pt at 3.14 to 3.25 Å", "Pt1 and Pt2": "6 Ge at 2.53 to 2.60 Å and 3 Y at 3.14 to 3.25 Å", "Ge1": "6 Ge (3 at 2.51 and 3 at 2.73 Å)", "Ge2": "2 Pt at 2.57 and 2.59 Å, 7 Ge at 2.73 to 3.17 Å and 3 Y (1 at 3.17, 1 at 3.19 and 1 at 3.46 Å)", "Ge3": "2 Pt at 2.53 and 2.59 Å, 3 Ge (1 at 2.67, 1 at 2.74 and 1 at 2.96 Å) and 3 Y (1 at 3.04, 1 at 3.06 and 1 at 3.11 Å)", "Ge4": "2 Pt at 2.54 and 2.55 Å, 2 Ge at 2.62 and 2.67 Å and 3 Y (1 at 3.02, 1 at 3.06 and 1 at 3.13 Å) [1 more Ge at 3.10 Å]", "Ge5": "8 Ge (2 at 2.51 to 2.62 and 6 at 3.00 to 3.55 Å), 2 Pt at 2.57 and 2.60 Å and 3 Y (1 at 3.30, 1 at 3.35 and 1 at 3.56 Å)"}, "lowest_mixture_of_other_formulas": [{"formula": "YPtGe2", "space_group": "Immm", "share_of_atoms": 0.6, "formation_energy_eV_per_atom": -0.937, "structure_is_from": "the Materials Project"}, {"formula": "Ge", "share_of_atoms": 0.275}, {"formula": "Pt2Ge3", "space_group": "Pnma", "share_of_atoms": 0.125, "formation_energy_eV_per_atom": -0.408, "structure_is_from": "the Materials Project"}], "energy_above_that_mixture_meV_per_atom": 95}, "measured": ["Measured on Y3Pt4Ge13 (monoclinic low-temperature form): band gap 0 eV (a metal, no gap)."], "structure": {"cell": {"a": 12.767, "c": 15.735}, "sites": [["Y", "18b", 0.0025, 0.2513, 0], ["Pt", "6a", 0, 0, 0.5001], ["Pt", "18b", 0.1624, 0.3332, 0.8353], ["Ge", "6a", 0, 0, 0.2438], ["Ge", "18b", 0.0145, 0.15, 0.615], ["Ge", "18b", 0.0356, 0.4328, 0.8562], ["Ge", "18b", 0.1624, 0.4903, 0.0869], ["Ge", "18b", 0.1772, 0.4628, 0.4647]], "relaxed_in": "r²SCAN", "before_relaxation": {"source": "a calculated one from the Materials Project", "space_group": "R3c", "cell": {"a": 12.89, "c": 15.903}, "sites": [["Y", "18b", 0.0018, 0.2513, 0], ["Pt", "6a", 0, 0, 0.4998], ["Pt", "18b", 0.1637, 0.3339, 0.8338], ["Ge", "6a", 0, 0, 0.2481], ["Ge", "18b", 0.0136, 0.1507, 0.6125], ["Ge", "18b", 0.041, 0.4362, 0.8574], ["Ge", "18b", 0.1621, 0.4915, 0.0868], ["Ge", "18b", 0.1716, 0.4568, 0.465]]}}, "notes_on_the_results": {"notes": ["Another structure of this formula, one from the Materials Project in space group Cc, lies 2 meV per atom below the crystal, which counts as a tie, and has nearly the same volume.", "The relaxed crystal is itself among the listed phases, one from the Materials Project, and the Materials Project or the COD lists a sample in its space group.", "No lower state came from starting with parallel or opposed spins."]}, "run_times": {"relaxation_and_ground_state": ["The learned potential PET-MAD, first guess at the structure, which DFT may not use (40 atoms): 13 s on 4 vCPUs (AMD EPYC).", "r²SCAN single point, 15 runs: from 16 s (40 atoms, 4×4×4 k-mesh, light settings) to 2.9 min (80 atoms, 32 k-points, spin-polarised, light settings) on 16 vCPUs, summing to 13 min.", "r²SCAN relaxation (40 atoms, 54 k-points, 8 steps): 65 s on 16 vCPUs (AMD EPYC).", "r²SCAN single point with band energies (40 atoms, 54 k-points, bands at 51 k-points): 83 s on 16 vCPUs (AMD EPYC).", "r²SCAN single point with density of states (40 atoms, 32 k-points, 256-point k-mesh for the density of states): 43 s on 16 vCPUs (AMD EPYC).", "r²SCAN+SOC single point with density of states (40 atoms, 32 k-points, 256-point k-mesh for the density of states): 2.9 min on 16 vCPUs (AMD EPYC).", "Together these used 5.0 vCPU-hours."]}}